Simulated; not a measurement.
{"film": "amorphous In–Ga–Zn oxide (In:Ga:Zn = 4:1:1)", "defect": "one added H", "method": "Plane-wave PAW DFT in VASP 6.6.1, with the potentials In_d, Ga_d_GW, Zn, O and H, at 450 eV, in a periodic amorphous cell of about 72 metal atoms, made self-consistent at the one k-point (¼, ¼, ¼). Each run begins with a rough one in PBEsol, which in a charged cell gives a BRMIX warning, as it starts from neutral atoms. Every run is a single point at a structure that r²SCAN relaxed in our DFT code, in a cell that a learned potential had quenched. A defect's structure is a minimum from a search about one site. It needn't be the lowest there, nor its charge the stable one. The cell has one defect for about 100 O, and a uniform background cancels any charge. Its O are matched to the perfect film's by the least movement, which also names any vacant site, and a distance from the defect is from the nearest of that site and its H. r²SCAN and LAK are meta-GGAs, and HSE06 is a screened hybrid. A quadrupole coupling, as NMR sees it, is C_Q = eQV_zz/h, where V_zz is the largest principal value in size of the electric field gradient at the nucleus, with the atoms at rest and no spin. η is that tensor's asymmetry, from 0 to 1, and near 1 the sign of C_Q means little. Q is 2.85783 for ²H, −25.58 for ¹⁷O, 772 for ¹¹⁵In, 107 for ⁷¹Ga and 122 for ⁶⁷Zn, in mb (Pyykkö, Mol. Phys. 116, 1328, 2018), the last good to 8%. The cores are frozen, so their polarisation is left out. The atoms described are any H, any hydroxyl's O, the nearest metal to any H on metal and, where electrons are trapped, the nearby metal or pair of metals whose spheres gain most s electrons in r²SCAN. Beside an H, those must also match the metals that hold the electrons in our DFT code. If that leaves no O or no metal, the most changed one is added, which is that within 4 Å whose 1s level the defect moves most, up or down. In, Ga and Zn count as bonded to O within 2.65, 2.35 and 2.5 Å, and to H within 2.45, 2.2 and 2.25, and H to O within 1.3.", "film's_making": "The film is modelled by 7 cubic, periodic and stoichiometric cells of 174 atoms, with no surface and no hydrogen of their own. A learned potential cooled each from a melt, at 10 K/ps from 1,900 to 700 K, at no pressure. 1 more of this film's cells was dropped for beginning to crystallise. r²SCAN relaxed the cells to zero pressure, though a cube keeps a shear stress of about 1 GPa, and aged them: it put a vacancy (neutral, and +2) or a proton at each O, or a hydride beside each metal atom, relaxed, undid that and relaxed again, and kept any form that was over 0.04 eV lower with no O–O or metal–metal bond. A wider search can still find lower ones. A sputtered or ALD film isn't made so, and its structure may differ.", "known_errors": "Against PySCF's r²SCAN with all electrons in 11 small molecules, the gradients at In, Ga and Zn were on average 10 to 12% too small with the usual potentials, and 2 to 4% with semicore ones, which free the next s and p shells. With either they were about 4% too small at O, and 3% too large at H. In four cells of amorphous InGaZnO₄, semicore potentials raised In's by 10%, Ga's by 9% and Zn's by 4%. No value here is corrected for that. In five defects' cells with the usual potentials, a cutoff of 600 eV or four k-points moved an element's in r²SCAN by under 1% on average. No larger cell was tried, and no second code has repeated a film.", "lab_check": "Against seven measured couplings of Zn, Ga and O in crystalline oxides and hydroxides, r²SCAN's median miss was 20%, which misses our bar of 15%, LAK's 20% and HSE06's 18%. r²SCAN's were 20 to 26% too small at three Ga, 43% at the one Zn, and up to 17% too large at three O. With semicore potentials, which we tried afterwards, its median miss was 18%. We found none at In or H, or in a film.", "series": "Quadrupole couplings: added H atoms in amorphous In–Ga–Zn oxide (In:Ga:Zn = 4:1:1)", "cell": {"name": "cell 2, site 167", "atoms_with_no_defect": "In48 Ga12 Zn12 O102", "side_Å": 13.23, "film's_density_g/cm³": 6.37}, "charge": "−1", "hydrogen_is": "H on metal", "atoms_within_4_Å_of_the_defect_or_described_below,_by_their_numbers_in_this_cell,_xyz_in_Å": "H 174: 0.00 0.00 0.00; In 7: -0.45 -1.57 -1.00; In 43: -1.25 1.59 -0.31; O 116: -0.20 -2.29 1.18; O 84: -1.48 0.00 -2.12; O 152: -2.46 0.17 0.79; O 160: 1.41 0.04 -2.23; O 94: 2.54 0.42 0.78; O 155: 0.20 2.68 0.80; Ga 58: 2.46 0.90 -1.02; In 5: -1.43 -0.89 2.44; In 29: 1.51 1.57 2.19; O 167: 0.05 0.46 3.17; O 104: -0.29 2.69 -2.04; O 115: 0.87 -2.73 -2.10; In 10: -0.06 0.96 -3.45; O 149: -2.13 -2.80 -1.05; O 95: 2.85 -2.42 -0.03; In 33: 1.83 -2.77 1.75; O 93: 2.52 2.69 -1.06; O 114: -2.95 2.23 -1.47", "about_this_form": ["This form came from a search for H on metal, which usually isn't the lowest at this charge: in r²SCAN a hydroxyl beside a metal–metal bond is often lower."], "nuclei": [{"nucleus": "²H of atom 174", "is": "an H on metal", "neighbours_(and_how_many_O_each_metal_has)": "In at 1.91 Å (4 O), In at 2.04 Å (6 O); nearest O at 2.58 and 2.59 Å", "C_Q_MHz": {"r²SCAN": 0.033, "LAK": 0.035, "HSE06": 0.035}, "η": {"r²SCAN": 0.52, "LAK": 0.5, "HSE06": 0.51}}, {"nucleus": "¹⁷O of atom 84", "is": "the most changed O within 4 Å", "neighbours_(and_how_many_O_each_metal_has)": "In at 2.10 Å (5 O), In at 2.17 Å (6 O), In at 2.18 Å (4 O), In at 2.42 Å (6 O)", "from_the_defect_Å": 2.59, "in_the_perfect_film": "In at 2.13 Å (5 O), In at 2.14 Å (5 O), In at 2.20 Å (6 O), In at 2.37 Å (6 O)", "moved_from_there_Å": 0.19, "in_the_perfect_film_in_r²SCAN": {"C_Q_MHz": -2.6, "η": 0.48}, "C_Q_MHz": {"r²SCAN": 2.71, "LAK": 2.47, "HSE06": 2.88}, "η": {"r²SCAN": 0.59, "LAK": 0.59, "HSE06": 0.6}}, {"nucleus": "¹¹⁵In of atom 7", "is": "the nearest metal to an H on metal", "neighbours": "O at 2.07, 2.09, 2.18 and 2.31 Å; H at 1.91 Å; nearest metal In at 3.33 Å", "from_the_defect_Å": 1.91, "in_the_perfect_film": "O at 2.05, 2.06, 2.14, 2.23 and 2.46 Å; nearest metal In at 3.37 Å", "moved_from_there_Å": 0.21, "in_the_perfect_film_in_r²SCAN": {"C_Q_MHz": 217, "η": 0.87}, "C_Q_MHz": {"r²SCAN": 167, "LAK": 166, "HSE06": 176}, "η": {"r²SCAN": 0.86, "LAK": 0.87, "HSE06": 0.87}}], "other_atoms_within_4_Å": {"columns": "the atom (and its neighbours), its distance from the defect in Å, C_Q in MHz in the perfect film in r²SCAN, the same here in r²SCAN, LAK and HSE06, and η here in r²SCAN", "rows": ["In 43 (6 O and 1 H, was 6 O) 2.04 240 186 185 194 0.91", "O 116 (In4) 2.58 -1.97 1.58 1.53 1.66 0.88", "O 152 (In3Ga, was In2Ga) 2.59 4.49 3.82 3.65 3.97 0.85", "O 160 (In2Ga, was In3Ga) 2.64 1.72 4.36 4.06 4.56 0.33", "O 94 (In2Ga) 2.68 4.50 5.01 4.64 5.30 0.64", "O 155 (In4) 2.81 3.14 2.27 2.12 2.36 0.07", "Ga 58 (4 O) 2.81 18.6 22.7 22.7 23.4 0.48", "In 5 (6 O) 2.97 -186 -176 -175 -186 0.07", "In 29 (5 O) 3.09 -176 -172 -171 -182 0.86", "O 167 (In2Ga) 3.20 5.26 5.21 4.86 5.45 0.07", "O 104 (In4) 3.39 1.88 2.05 1.88 2.15 0.53", "O 115 (In2Zn) 3.55 3.91 4.16 3.77 4.38 0.92", "In 10 (6 O) 3.58 139 79 77 84 0.71", "O 149 (In2Zn) 3.67 5.41 5.40 5.02 5.67 0.66", "O 95 (In4) 3.74 -2.54 -2.86 -2.73 -2.96 0.56", "In 33 (5 O) 3.75 267 287 282 302 0.79", "O 93 (In2Ga) 3.83 5.38 5.35 4.95 5.61 0.34", "O 114 (In4) 3.97 -1.96 -1.72 -1.57 -1.80 0.39"]}, "run_times": ["r²SCAN ground state, with core levels and field gradients, in VASP, 2 runs (174 to 175 atoms): 753 to 924 s each on 16 vCPUs (AMD EPYC).", "LAK ground state, with core levels and field gradients, in VASP (175 atoms): 950 s on 16 vCPUs (AMD EPYC).", "HSE06 ground state, with core levels and field gradients, in VASP (175 atoms): 3,850 s on 16 vCPUs (AMD EPYC)."]}